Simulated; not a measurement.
{"formula": "Re2O4Cl5", "space_group": "P-1", "property": "Bader charges", "method": {"name": "r²SCAN+rVV10, with Bader's analysis of the density", "program": "our DFT code", "known_error": "In our tests on over 100 crystals, our DFT code's and VASP's mean charges of an element differed by 0.01 e in the median, and by about 0.3 e at most, in perchlorates, where our DFT code's match a calculation with all the electrons."}, "notes": ["Sites are numbered by element in the order of the structure's list, and are given only where an element's atoms differ by 0.05 e or more.", "A Bader charge is not an oxidation state: in a salt it's usually smaller, and in an alloy it also counts how the atoms share the space.", "Our own script averages the atoms' charges, and gives any maximum of the density on a bond between two like atoms of a non-metal or metalloid to those atoms.", "The values leave out spin–orbit coupling.", "The remaining notes are on the crystal's structure and ground state.", "r²SCAN+rVV10 can choose the wrong magnetic order, or give one to a crystal that really has none."], "caution": "The crystal's structure or ground state is in some doubt; see the notes after the results.", "structure": {"cell": {"a": 5.409, "b": 8.745, "c": 10.932, "alpha": 67.88, "beta": 79.45, "gamma": 78.21}, "sites": [["Re", "2i", 0.1594, 0.1048, 0.1915], ["Re", "2i", 0.2954, 0.598, 0.645], ["O", "2i", 0.0329, 0.5622, 0.6036], ["O", "2i", 0.2086, 0.7525, 0.713], ["O", "2i", 0.4177, 0.0107, 0.1262], ["O", "2i", 0.5006, 0.6645, 0.5056], ["Cl", "2i", 0.0666, 0.1125, 0.7019], ["Cl", "2i", 0.0944, 0.8037, 0.9754], ["Cl", "2i", 0.2596, 0.3713, 0.1158], ["Cl", "2i", 0.2797, 0.067, 0.3918], ["Cl", "2i", 0.4705, 0.3664, 0.7886]], "relaxed_in": "r²SCAN+rVV10", "starting_structure": "a calculated one from the Materials Project"}, "values": {"mean_charges_e": {"Re": 2.56, "O": -0.77, "Cl": -0.41}, "charges_of_unlike_sites_e": {"Re1": 2.34, "Re2": 2.78, "O1": -0.74, "O2": -0.9, "O3": -0.65, "O4": -0.78, "Cl1": -0.41, "Cl2": -0.42, "Cl3": -0.45, "Cl4": -0.41, "Cl5": -0.36}, "mean_basin_volumes_Å3": {"Re": 11.9, "O": 16.4, "Cl": 28.7}}, "ground_state": {"method": "r²SCAN+rVV10", "program": "our DFT code", "energy_above_hull_meV_per_atom": 4, "magnetic_order": "antiferromagnetic"}, "notes_on_the_results": {"notes": ["The remaining notes are on the crystal's structure and ground state.", "Where a spin is spread over several atoms, as here, the gap in r²SCAN+rVV10 was typically about half of HSE06's in our tests."]}, "run_times": {"this_property": ["Our DFT code, r²SCAN+rVV10 single point with Bader charges (44 atoms, 48 k-points, spin-polarised): 3.8 min on 16 vCPUs (Intel Xeon)."]}}